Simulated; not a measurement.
{"formula": "Cu2CdSiSeS3", "space_group": "Cm", "property": "elastic stiffness", "method": {"name": "r²SCAN, from the stresses under strains of about 1% with the atoms relaxed, at 0 K", "program": "dft", "known_error": "In our tests of r²SCAN on semiconductors and insulators without moments, the bulk modulus was typically 6% from the measured one (167 crystals), and the shear modulus 4%, mostly too high (57)."}, "notes": ["The constants are the independent ones, in Voigt's notation, with x along a and y in the plane of a and b.", "The first three moduli are a polycrystal's, as Hill's means of Reuss's and Voigt's bounds, and they give the sound speeds and the Debye temperature. The hydrostatic bulk modulus is a single crystal's, in the limit of zero pressure. The minimum conductivity is Cahill's estimate of what vibrations alone would carry in the same solid fully disordered, at high temperature, and isn't the crystal's.", "An elastically stable crystal can still have unstable vibrations.", "The remaining notes are on the crystal's structure and ground state.", "r²SCAN puts Cu's and Ag's filled d levels too high, so such a compound's gap is typically 0.6 to 1.1 eV too narrow, and can close."], "structure": {"cell": {"a": 7.823, "b": 7.805, "c": 6.473, "beta": 126.49}, "sites": [["Cu", "4b", 0, 0.2357, 0], ["Cd", "2a", 0.4908, 0, 0.4784], ["Si", "2a", 0.9813, 0, 0.4806], ["Se", "2a", 0.3443, 0, 0.7537], ["S", "2a", 0.8945, 0, 0.7394], ["S", "4b", 0.3595, 0.2823, 0.2265]], "relaxed_in": "r²SCAN", "starting_structure": "a calculated one from the Open Quantum Materials Database"}, "values": {"bulk_modulus_GPa": 77.6, "shear_modulus_GPa": 29.7, "young_modulus_GPa": 79.0, "poisson_ratio": 0.33, "elastically_stable": true, "elastic_constants_GPa": {"C11": 134, "C12": 45.1, "C13": 62.4, "C22": 127, "C23": 65.2, "C33": 95.1, "C44": 40.7, "C55": 39.4, "C66": 18.8, "C15": -0.9, "C25": 0.1, "C35": -0.3, "C46": -0.4}, "density_g_per_cm3": 4.63, "hydrostatic_bulk_modulus_GPa": 77.3, "bulk_modulus_bounds_GPa": [77.3, 77.8], "shear_modulus_bounds_GPa": [27.5, 31.9], "universal_anisotropy_index": 0.82, "bulk_over_shear_modulus": 2.61, "young_moduli_along_x_y_z_GPa": [92.5, 81.8, 48.5], "linear_compressibilities_along_x_y_z_per_TPa": [3.62, 3.74, 5.58], "longitudinal_sound_speed_km_per_s": 5.03, "transverse_sound_speed_km_per_s": 2.53, "mean_sound_speed_km_per_s": 2.84, "debye_temperature_K": 312, "minimum_lattice_thermal_conductivity_W_per_m_K": 0.77}, "ground_state": {"method": "r²SCAN", "program": "dft", "energy_above_hull_meV_per_atom": 14, "magnetic_order": "none"}, "run_times": {"this_property": ["r²SCAN relaxation in a fixed cell for the elastic constants, 8 runs (8 atoms, 120 k-points): from 8 s (4 steps) to 23 s (5 steps) on 16 vCPUs, summing to 2.1 min.", "r²SCAN relaxation in a fixed cell for the elastic constants (8 atoms, 120 k-points, 1 step): 17 s on 4 vCPUs (Intel Xeon 6975P-C).", "Together these used 35 vCPU-minutes."]}}